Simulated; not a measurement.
{"formula": "Hf3Fe2In", "space_group": "P4/mmm", "property": "magnetic moments under pressure", "method": {"name": "r²SCAN, from cells of slightly less and more volume with the shape and atoms relaxed, at 0 K", "program": "dft", "known_error": "In our tests of r²SCAN on three strongly magnetic metals, the net moment's fall with pressure was within 12% of the measured one in two of them, but three times too small in YFe₂, and in 29 crystals whose d ln m/d ln V was 1 or more, another meta-GGA found no magnetic order in half, and typically differed by a factor of two in the rest."}, "notes": ["The values leave out spin–orbit coupling.", "The remaining notes are on the crystal's structure and ground state.", "r²SCAN puts the magnetic metals Cr, Fe and Co too low in energy beside many of their compounds, so one that has been made can seem unstable, most of all where that element is among its competing phases.", "r²SCAN can give a metal moments that are too large, or that the real one lacks, and can choose the wrong order."], "values": {"log_moment_slope_with_log_volume": 2.13, "hydrostatic_bulk_modulus_GPa": 120}, "structure": {"cell": {"a": 3.232, "c": 10.276}, "sites": [["Hf", "1a", 0, 0, 0], ["Hf", "2g", 0, 0, 0.2981], ["Fe", "2h", 0.5, 0.5, 0.1599], ["In", "1d", 0.5, 0.5, 0.5]], "relaxed_in": "r²SCAN", "starting_structure": "a calculated one from the Alexandria database"}, "ground_state": {"method": "r²SCAN", "program": "dft", "energy_above_hull_meV_per_atom": 70, "magnetic_order": "ferromagnetic"}, "notes_on_the_results": {"notes": ["With 2% less and more volume (steps of 0.02 in ln V), and the shape and atoms relaxed, in the same magnetic order, the pressure changes by +2.49 and −2.32 GPa, which is a bulk modulus of 120 GPa. Each 1% of volume changes a by 0.33% and c by 0.34%.", "The integral of the spin density's size, which is 0.89 μB per atom, changes by −4.33% when squeezed and by +4.17% when stretched, so d ln m/d ln V is 2.13. The net moment changes by −0.060 and +0.062 μB per formula unit."]}, "run_times": {"this_property": ["r²SCAN relaxation in a fixed cell, 5 runs (6 atoms, 864 k-points, spin-polarised): from 7 s (1 step) to 46 s (4 steps) on 16 vCPUs, summing to 89 s."]}}